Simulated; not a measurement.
{"formula": "FeCo14Ge", "space_group": "P4/mmm", "property": "orbital make-up of the electronic states", "method": {"name": "r²SCAN, with Löwdin's projections of the states", "program": "our DFT code", "known_error": "In our tests on 61 crystals, our DFT code and VASP agreed within 0.05 eV on a centre and 1 point on a share nine times in ten, but another choice of orbitals often changes a share by 10 to 60% of itself, and typically moves a centre by 0.1 eV, or by 0.3 for an early metal's d and 0.7 for a metal's p."}, "notes": ["Our DFT code projects the states on free atoms' orbitals, made orthogonal by Löwdin's method, and our own script averages over energy, so counts and shares are approximate.", "A shell's centre is the mean energy of the middle 80% of its filled states, over all its element's atoms, and its marks are the means around their 10% and 90% points. Its count includes its share of the bonds, so a formally empty shell has one too.", "Energies are from the Fermi level, and states are counted down to −12 eV, or −17 for Ge 4s and Ge 4p. A shell may have gaps between its marks, so its centre is a mean and needn't be a level. Weight in a distant band can pull a mark far out, and the centre too.", "Densities of states are of both spins, and are converged to about 5%, except beside narrow peaks and in dips. Those at the Fermi level are averaged over about 0.1 eV, so beside a steep edge they take in its tail.", "The rest of the states lies in shells that aren't named, such as most elements' outer s, or in no orbital, as between the atoms. Most metals' empty p shells aren't projected on, so their neighbours' counts and shares take in part of that weight.", "The remaining notes are on the crystal's structure and ground state.", "r²SCAN puts the magnetic metals Cr, Fe and Co too low in energy beside many of their compounds, so one that has been made can seem unstable, most of all where that element is among its competing phases.", "r²SCAN can give a metal moments that are too large, or that the real one lacks, and can choose the wrong order."], "values": {"filled_shells": {"Fe 3d": {"electrons_per_atom": 6.7, "centre_eV": -3.03, "lower_mark_eV": -5.1, "upper_mark_eV": -1.0}, "Co 3d": {"electrons_per_atom": 7.8, "centre_eV": -2.87, "lower_mark_eV": -5.0, "upper_mark_eV": -1.0}, "Ge 4s": {"electrons_per_atom": 1.5, "centre_eV": -10.17, "lower_mark_eV": -11.5, "upper_mark_eV": -3.9}, "Ge 4p": {"electrons_per_atom": 3.3, "centre_eV": -5.02, "lower_mark_eV": -7.4, "upper_mark_eV": -1.7}}, "states_at_the_fermi_level_per_eV_per_atom": 0.67, "mean_states_per_eV_per_atom_in_ranges_from_the_fermi_level": {"−1.5 to 0 eV": 0.98, "−0.3 to 0 eV": 0.7, "0 to 0.3 eV": 0.7, "0 to 1.5 eV": 1.05}, "shares_at_the_fermi_level_percent": {"Co 3d": 79, "Fe 3d": 6, "Ge 4p": 2, "Ge 4s": 1, "the rest": 12}, "states_at_the_fermi_level_per_eV_per_atom_of_its_element": {"Fe 3d": 0.63, "Co 3d": 0.61, "Ge 4s": 0.057, "Ge 4p": 0.24}}, "structure": {"cell": {"a": 4.979, "c": 7.136}, "sites": [["Fe", "1a", 0, 0, 0], ["Co", "1b", 0, 0, 0.5], ["Co", "1d", 0.5, 0.5, 0.5], ["Co", "2e", 0, 0.5, 0.5], ["Co", "2f", 0, 0.5, 0], ["Co", "8r", 0.2486, 0.2486, 0.257], ["Ge", "1c", 0.5, 0.5, 0]], "relaxed_in": "r²SCAN", "starting_structure": "a calculated one from the Alexandria database"}, "ground_state": {"method": "r²SCAN", "program": "our DFT code", "energy_above_hull_meV_per_atom": 67, "magnetic_order": "ferromagnetic"}, "notes_on_the_results": {"notes": ["Within 1.5 eV of the Fermi level the density of states, per eV and atom and averaged over about 0.1 eV, is highest (1.64) at the lower end of that range. Within 1.5 eV of the Fermi level it is lowest (0.63) at +0.10 eV."]}, "run_times": {"this_property": ["Our DFT code, r²SCAN single point with density of states (16 atoms, 245 k-points, 1,521-point k-mesh for the density of states, spin-polarised): 72 s on 16 vCPUs (AMD EPYC)."]}}